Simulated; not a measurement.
{"formula": "Ba2ZrO4", "space_group": "I4/mmm", "property": "point defect", "of": {"defect": "Ni on Zr's site"}, "method": {"name": "HSE06 supercell at one k-point, with the atoms held where r²SCAN left them after a search in PBEsol, and corrected for its size", "program": "VASP 6.6.1, with our DFT code for the band gap and the permittivities, and pydefect 0.10.1 for the correction", "known_error": "Twelve levels of V to Ni in five semiconductors, none an oxide or halide, lay 0.2 eV too near the valence band on average and up to 0.75."}, "notes": ["Charges from 0 to −4 were calculated, in a supercell of 63 atoms whose images lie 11.2 Å apart. There, at one mean-value k-point, away from Γ, VASP relaxed 24 defect structures with PBEsol, and then, with r²SCAN, the best at each charge that the defect held. A relaxation stops, often at its first step in the second functional, once it is predicted to gain under 4 meV more in the first or 8 meV in the second, and that gain is counted. One that runs out of steps may have up to 50 meV left. The size correction (after Kumagai and Oba) uses a static permittivity of 20 to 44 by axis.", "Only the nearest neighbours are listed, so longer bonds may be left out.", "The remaining notes are on the crystal's structure and ground state.", "The gap in r²SCAN is typically 20 to 30% too narrow, by our tests."], "caution": "Some of these results are doubtful; see the notes after them.", "values": {"host_band_gap_eV": 4.6, "stable_charges": [0, -1, -2], "further_charges_may_be_stable": true, "transition_levels": [{"charges": "0/-1", "above_valence_band_eV": 0.96, "below_conduction_band_eV": 3.64}, {"charges": "-1/-2", "above_valence_band_eV": 1.63, "below_conduction_band_eV": 2.97}]}, "structure": {"cell": {"a": 4.196, "c": 13.474}, "sites": [["Ba", "4e", 0, 0, 0.3527], ["Zr", "2a", 0, 0, 0], ["O", "4c", 0, 0.5, 0], ["O", "4e", 0, 0, 0.1572]], "relaxed_in": "r²SCAN", "starting_structure": "a calculated one from the Materials Project"}, "ground_state": {"method": "r²SCAN", "program": "our DFT code", "energy_above_hull_meV_per_atom": 0, "magnetic_order": "none"}, "notes_on_the_results": {"notes": ["VASP then ran HSE06 on three of the defect's structures and on the perfect cell, with the atoms held. Those are the states that were stable in r²SCAN or might become so, and the hybrid hasn't tested any other charge. The valence-band top is the perfect cell's highest level, moved by r²SCAN's step from its k-point to the true top, and the gap of 4.6 eV is HSE06's by our DFT code.", "As the Fermi level rises through the gap, the defect's charge goes from 0 to −1, then −2. (0/−1) lies 0.96 eV above the valence-band top and 3.64 eV below the conduction-band bottom. (−1/−2) lies 1.63 eV above the valence-band top and 2.97 eV below the conduction-band bottom. No positive state was found to be stable in the gap.", "Counting from the valence-band top, the study from r²SCAN's energies, in the same gap, has (0/−1) at 1.60 eV; (−1/−2) at 2.16 eV.", "At a charge of −2, with two unpaired electrons and 85% of the atoms' spin on one Ni, it has 6 O at 2.11 to 2.21 Å, where Zr had 6 O at 2.10 Å. At a charge of −1, with one unpaired electron and 77% of the atoms' spin on one Ni, it has 6 O at 1.97 to 2.11 Å, where Zr had 6 O at 2.10 Å. At a charge of 0, it has 6 O at 1.96 to 1.99 Å, where Zr had 6 O at 2.10 Å.", "Where Ni has a partly filled d or f shell, its levels are less sure, since its structures and spins are r²SCAN's, and a hybrid too can misplace such a shell. No run was made at a positive charge, since the search stops where PBEsol shows no level of the defect's own for more holes, so such a state isn't ruled out.", "HSE06 often makes so wide a gap too narrow, by a few tenths of an eV or, in the widest, by over 2 eV, so levels may lie further from one edge or both than is given, and one just inside the true gap may be missed."]}, "run_times": {"this_property": ["Our DFT code, r²SCAN single point (7 atoms, 72 k-points): 6 s on 4 vCPUs (AMD EPYC).", "Our DFT code, HSE06 single point with band energies (7 atoms, 75 k-points, bands at 3 k-points): 19 s on 16 vCPUs (AMD EPYC).", "Our DFT code, r²SCAN single point with band energies (7 atoms, 147 k-points, bands at 4 k-points): 6 s on 4 vCPUs (AMD EPYC).", "Our DFT code, r²SCAN DFPT Γ-point phonons, permittivity and Born charges with their ground state (7 atoms, 72 k-points, 72-point k-mesh for the density and further k-points of its own for the field's response): 48 s on 4 vCPUs (Intel Xeon Platinum 8259CL).", "pydefect, finite-size charge corrections, 27 runs: 2 to 4 s each on 4 vCPUs, summing to 68 s.", "Its runs, timed or not, include those on the perfect crystal, and the semilocal search for the defect's structures."]}}